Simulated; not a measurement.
{"formula": "NiRuGe2", "space_group": "Pmc2_1", "property": "electric field gradients and quadrupole couplings", "method": {"name": "r²SCAN", "program": "our DFT code", "known_error": "In our tests on 74 crystals, 83 quadrupole couplings of various elements lay typically 10% from the measured ones, and within 25% four times in five, though small ones can be far off."}, "notes": ["The gradients are for atoms at rest. Vzz is the tensor's principal value of largest size. A coupling is the size of eQVzz/h, for the isotope's tabulated quadrupole moment Q (Stone, IAEA, INDC(NDS)-0833, 2021). A site's number counts its element's sites in the structure's order.", "The gradient at Ni is less sure than the known error says. In our repeats of gradients over 0.3 × 10²¹ V/m² that passed our other checks, our DFT code's and VASP's sizes differed by over a quarter at 17 of 48 sites of Ni and 12 of 44 of Ir, against 4% of all others."], "caution": "Some of these results are doubtful; see the notes after them.", "values": {"sites": {"Ni": {"Vzz_1e21_V_per_m2": 2.18, "asymmetry": 0.14, "isotope": "61Ni", "quadrupole_coupling_size_MHz": 8.53, "highest_NQR_line_MHz": 4.28}, "Ru": {"Vzz_1e21_V_per_m2": 7.08, "asymmetry": 0.37, "isotope": "101Ru", "quadrupole_coupling_size_MHz": 78.7, "highest_NQR_line_MHz": 23.0}, "Ge1": {"Vzz_1e21_V_per_m2": -7.09, "asymmetry": 0.2, "Vzz_axis": "towards a neighbouring Ni", "isotope": "73Ge", "quadrupole_coupling_size_MHz": 33.6, "highest_NQR_line_MHz": 5.59}, "Ge2": {"Vzz_1e21_V_per_m2": -10.7, "asymmetry": 0.49, "Vzz_axis": "towards a neighbouring Ru", "isotope": "73Ge", "quadrupole_coupling_size_MHz": 50.9, "highest_NQR_line_MHz": 8.32}}}, "structure": {"cell": {"a": 3.161, "b": 6.19, "c": 5.722}, "sites": [["Ni", "2a", 0, 0.0537, 0], ["Ru", "2b", 0.5, 0.4412, 0.006], ["Ge", "2a", 0, 0.3059, 0.3101], ["Ge", "2b", 0.5, 0.1758, 0.6923]], "relaxed_in": "r²SCAN", "starting_structure": "a calculated one from the Open Quantum Materials Database"}, "ground_state": {"method": "r²SCAN", "program": "our DFT code", "energy_above_hull_meV_per_atom": 31, "magnetic_order": "none"}, "notes_on_the_results": {"notes": ["By Löwdin's projections, Ge1's p orbital along the axis of Vzz holds 1.02 electrons, and the two across it 0.88 each on average; Ge2's p orbital along the axis of Vzz holds 1.04 electrons, and the two across it 0.89 each on average. These counts move charge from anions to cations, so they compare only between sites with like neighbours, and to about 0.03 electron. In our tests an imbalance of under 0.2 electron followed the gradient poorly.", "At Ni and Ru, a coarser mesh of k-points may change the gradient by up to a quarter, or by 0.04 × 10²¹ V/m² where it is small."]}, "run_times": {"this_property": ["Our DFT code, r²SCAN single point with electric field gradients, 2 runs (8 atoms): 23 s (1,680 k-points) and 39 s (3,520 k-points) on 16 vCPUs (AMD EPYC).", "Our DFT code, r²SCAN single point (8 atoms, 792 k-points): 63 s on 4 vCPUs (AMD EPYC).", "Together these used 21 vCPU-minutes."]}}